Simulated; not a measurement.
{"formula": "AgBiSe2", "space_group": "R-3m", "property": "point defect", "of": {"defect": "Sn on Bi's site"}, "method": {"name": "r²SCAN supercell at one k-point, searched from several starting structures in PBEsol, corrected for its size, and set against HSE06's band edges", "program": "VASP 6.6.1, with our DFT code for the band edges and the permittivity, and pydefect 0.10.1 for the correction"}, "notes": ["Charges from +1 to −1 were calculated, in a supercell of 48 atoms whose images lie 10.9 Å apart. There, at one mean-value k-point, away from Γ, VASP relaxed nine defect structures with PBEsol, and then, with r²SCAN, the best at each charge that the defect held. A relaxation stops, often at its first step in the second functional, once it is predicted to gain under 4 meV more in the first or 8 meV in the second, and that gain is counted. One that runs out of steps may have up to 50 meV left. The size correction (after Kumagai and Oba) uses a static permittivity of 41 to 105 by axis.", "Only the nearest neighbours are listed, so longer bonds may be left out.", "The remaining notes are on the crystal's structure and ground state.", "A measured crystal that otherwise matches it is reported with a distortion to a lower symmetry, which the calculated one lacks.", "r²SCAN puts Cu's and Ag's filled d levels too high, so such a compound's gap is typically 0.6 to 1.1 eV too narrow, and can close.", "With spin–orbit coupling a gap in r²SCAN is usually too narrow, so it needn't be nearer the real one than the gap without."], "caution": "Some of these results are doubtful; see the notes after them.", "structure": {"cell": {"a": 4.171, "c": 19.801}, "sites": [["Ag", "3a", 0, 0, 0], ["Bi", "3b", 0, 0, 0.5], ["Se", "6c", 0, 0, 0.2538]], "relaxed_in": "r²SCAN", "starting_structure": "a measured one from the Crystallography Open Database"}, "values": {"host_band_gap_eV": 0.72, "stable_charges": [-1], "further_charges_may_be_stable": true, "transition_levels": [], "formation_energy_with_fermi_level_at_valence_band_top_eV": {"-1": 0.75}, "formation_energy_with_fermi_level_in_mid_gap_eV": 0.39, "growth_for_these_energies": {"favours_the_defect": "most", "chemical_potentials_from_elements_at_0_K_eV": {"Sn": -0.65, "Bi": -0.45}, "in_equilibrium_with": ["elemental Ag", "solid Bi₂Se₃ from the Materials Project", "solid Ag₈SnSe₆ from the Materials Project"]}}, "ground_state": {"method": "r²SCAN", "program": "our DFT code", "energy_above_hull_meV_per_atom": 0, "magnetic_order": "none"}, "notes_on_the_results": {"notes": ["Aligned by the mean electrostatic potential, HSE06's valence-band top lies 0.24 eV below r²SCAN's, and its conduction-band bottom level with r²SCAN's, whose gap is 0.48 eV with the supercell's settings. These values leave out spin–orbit coupling, which narrows the ground state's gap by 0.28 eV. Unless it is said below, a deep level stays put while those edges move, so its depth changes by that edge's shift.", "At a charge of −1, it has 6 Se at 2.98 to 3.01 Å, where Bi had 6 Se at 2.96 Å. At a charge of +1, it has 6 Se at 2.74 to 2.83 Å, where Bi had 6 Se at 2.96 Å.", "At a charge of +1, but for the move of the valence-band top to HSE06's, holes are bound hardly more deeply than in the perfect crystal, if at all, and may lie on the host. So that charge isn't counted. Whether a charge more positive than −1 is stable isn't known, since that turns on an energy that this method can't give.", "These numbers aren't settled, and are only for information. With the Fermi level at the valence-band top, the formation energy came out at 0.29 eV at a charge of +1. Counted from the valence-band top, the runs put the level (+1/−1) at 0.23 eV.", "The remaining notes are on the crystal's structure and ground state.", "The crystal's relaxation began in space group P-3m1 with 12 atoms in the primitive cell, and ended within 0.03 Å of the higher symmetry of space group R-3m.", "Learned potentials relaxed some other structures of this formula and put them higher, and DFT didn't calculate them, so one may still be lower."], "on_the_method": {"known_error": "Twenty donors' levels were 0.15 eV from measured ones on average, but the seven deeper than 0.1 eV were 0.4 off and the worst 1.4; formation energies were 0.5 eV off for Schottky and Frenkel pairs, nearly all in halides, and a like calculation of neutral oxygen vacancies was 0.8 eV off."}}, "run_times": {"this_property": ["Our DFT code, HSE06 single point with band energies (4 atoms, 196 k-points, bands at 7 k-points): 80 s on 16 vCPUs (AMD EPYC).", "Our DFT code, HSE06 single point (4 atoms, 196 k-points): 23 s on 16 vCPUs (AMD EPYC).", "Our DFT code, r²SCAN single point with band energies (4 atoms, 196 k-points, bands at 4 k-points): 7 s on 4 vCPUs (AMD EPYC).", "Our DFT code, r²SCAN DFPT Γ-point phonons, permittivity and Born charges with their ground state (4 atoms, 256 k-points, 1,372-point k-mesh for the density and further k-points of its own for the field's response): 53 s on 16 vCPUs (AMD EPYC).", "pydefect, finite-size charge corrections, 8 runs: 2 to 3 s each on 4 vCPUs, summing to 20 s.", "Its runs, timed or not, include those on the perfect crystal, and any on an element, but not those behind its hull of competing phases."]}}